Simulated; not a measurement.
{"formula": "Ba3CaO4", "space_group": "Amm2", "property": "elastic stiffness", "method": {"name": "r²SCAN, from the stresses under small strains with the atoms relaxed, at 0 K", "program": "dft", "known_error": "In our tests of r²SCAN on semiconductors and insulators without moments, the bulk modulus was typically 6% from the measured one (167 crystals), and the shear modulus 4%, mostly too high (57)."}, "notes": ["The remaining notes are on the crystal's structure and ground state.", "The gap in r²SCAN is typically 20 to 30% too narrow, by our tests."], "caution": "Some of these results are doubtful; see the notes after them.", "structure": {"cell": {"a": 5.317, "b": 7.775, "c": 7.768}, "sites": [["Ba", "2a", 0, 0, 0], ["Ba", "4e", 0.5, 0.2499, 0.246], ["Ca", "2a", 0, 0, 0.4725], ["O", "2b", 0.5, 0, 0.5049], ["O", "2b", 0.5, 0, 0.9955], ["O", "4d", 0, 0.2205, 0.2879]], "relaxed_in": "r²SCAN", "starting_structure": "a calculated one from the Open Quantum Materials Database"}, "values": {"bulk_modulus_GPa": null, "shear_modulus_GPa": null, "young_modulus_GPa": null, "poisson_ratio": null, "elastically_stable": null, "elastic_constants_GPa": null, "density_g_per_cm3": 5.34}, "ground_state": {"method": "r²SCAN", "program": "dft", "energy_above_hull_meV_per_atom": 103, "magnetic_order": "none"}, "notes_on_the_results": {"notes": ["A strain of about 1% moves atoms by up to 0.24 Å, and that cell ends about 4 meV per atom below the relaxed crystal. So the crystal is unstable, or only a small barrier keeps it from a lower structure, and there are no reliable elastic constants. Atoms of the site O1, counting that element's sites in the structure's order, move furthest, one of them roughly along a, under the strain ε₂ = −1%, ε₅ = +1.5% (x along a and y in the plane of a and b).", "A linear fit to the stresses all the same gives, in GPa, C₁₁ = 132, C₁₂ = 55.9, C₁₃ = 46.8, C₂₂ = 110, C₂₃ = 40.6, C₃₃ = 104, C₄₄ = 24.1, C₅₅ = 31.0, C₆₆ = 39.2 (atoms relaxed under strains of about 1%, x along a and y in the plane of a and b). Hill's mean of those gives a bulk modulus of 69.5 GPa and a shear modulus of 31.9 GPa. These numbers may be far off, and don't count as results.", "That fit includes the lower structure's stress, so its numbers aren't this crystal's."]}, "run_times": {"this_property": ["r²SCAN relaxation in a fixed cell for the elastic constants, 6 runs (8 atoms, 108 k-points): from 28 s (4 steps) to 49 s (6 steps) on 4 vCPUs (AMD EPYC), summing to 3.5 min."]}}